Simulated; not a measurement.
{"formula": "Ti2MnFe3", "space_group": "R-3m", "property": "electric field gradients and quadrupole couplings", "method": {"name": "r²SCAN", "program": "dft", "known_error": "In our tests on 74 crystals, none a known magnet or with a U, 83 quadrupole couplings lay typically 10% from the measured ones, but small ones can be far off, and in four salts with nearly degenerate d orbitals Fe's Mössbauer splittings were mostly 1.6 to 3 times too large."}, "notes": ["The gradients are for atoms at rest. Vzz is the tensor's principal value of largest size. A coupling is the size of eQVzz/h, for the isotope's tabulated quadrupole moment Q (Stone, IAEA, INDC(NDS)-0833, 2021).", "The gradients are those of the magnetic state, whose order, uneven filling of the orbitals or slight distortion can give a site a gradient or an asymmetry that the structure's symmetry forbids. Where it makes a site's atoms differ, the largest is given. An NQR line leaves out the hyperfine field of that order, which would split it.", "The remaining notes are on the crystal's structure and ground state.", "r²SCAN can give a metal moments that are too large, or that the real one lacks, and can choose the wrong order."], "caution": "Some of these results are doubtful; see the notes after them.", "values": {"sites": {"Ti": {"Vzz_1e21_V_per_m2": 0.73, "asymmetry": 0.0, "isotope": "49Ti", "quadrupole_coupling_size_MHz": 4.38, "highest_NQR_line_MHz": 0.938}, "Mn": {"Vzz_1e21_V_per_m2": -5.82, "asymmetry": 0.0, "Vzz_axis": "along c", "isotope": "55Mn", "quadrupole_coupling_size_MHz": 46.4, "highest_NQR_line_MHz": 13.9}, "Fe": {"Vzz_1e21_V_per_m2": -6.67, "asymmetry": 0.09}}}, "structure": {"cell": {"a": 4.806, "c": 12.108}, "sites": [["Ti", "6c", 0, 0, 0.3755], ["Mn", "3a", 0, 0, 0], ["Fe", "9d", 0.5, 0, 0.5]], "relaxed_in": "r²SCAN", "starting_structure": "a guess, made by putting other elements into a known structure and scaling its cell"}, "ground_state": {"method": "r²SCAN", "program": "dft", "energy_above_hull_meV_per_atom": 0, "magnetic_order": "ferrimagnetic"}, "notes_on_the_results": {"notes": ["By Löwdin's projections, Mn's d orbitals hold 5.86 electrons, and dxy + dx²−y² − (dxz + dyz)/2 − dz² is −0.12, with z along the axis of Vzz. These counts move charge from anions to cations, so they compare only between sites with like neighbours, and to about 0.03 electron. A positive imbalance makes Vzz more positive, but uneven p orbitals, which aren't counted, often outweigh it.", "At Ti and Fe, a coarser mesh of k-points may change the gradient by up to a quarter, or by 0.04 × 10²¹ V/m² where it is small."]}, "run_times": {"this_property": ["r²SCAN single point with electric field gradients, 2 runs (6 atoms, spin-polarised): 34 s (13×13×13 k-mesh) and 93 s (17×17×17 k-mesh) on 16 vCPUs (Intel Xeon).", "r²SCAN single point (6 atoms, 10×10×10 k-mesh, spin-polarised): 87 s on 4 vCPUs (Intel Xeon).", "Together these used 40 vCPU-minutes."]}}